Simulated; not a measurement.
{"subject": "A step of wet etching: the Ge–Si bond of Ge(OSiH₃)₃–SiH₃, attacked in water by OH⁻, with 3 further water molecules", "context": "The cluster is a free molecule that stands for one site of SiGe under its native oxide, with no lattice to hold it. The etchant is met in TMAH, KOH and ammonia baths. Clusters and etchants are crossed systematically, so this needn't be a workable etch, and one step's rate isn't a film's etch rate.", "cluster_smiles": "[SiH3][O][Ge:1]([O][SiH3])([O][SiH3])[SiH3:2]", "etchant_smiles": "[OH-:3]", "numbered_atoms": "1 is the centre, 2 leaves it, and 3 or an atom like it attacks. Protons on N, O, S and halogens are free to move, so the names are of the starting forms.", "total_charge": -1, "method": {"search": "A learned potential (OrbMol-v2), with a correction for the solvent that we fitted to DFT, searched at random for the complexes, intermediates and saddles, with protons passing directly or by way of the other molecules. It kept only paths on which the named etchant breaks the named bond, though a water may bind the centre too, and which leave the cluster's other bonds whole. So an attack by another of the molecules, on another bond or on a capping group may be faster. Most of that search ran on a quicker network that we taught to copy the potential, which then refined the lowest. All structures are closed shells, so no path by way of radicals, or of the solid's own electrons and holes, was searched.", "structures_and_vibrations": "B3LYP-D4 in PySCF, in a C-PCM continuum of water with SMD's radii (but at least 2 Å for metals), then converged the lowest candidates, followed each saddle downhill to both its ends by relaxations in short steps, and gave the vibrations, by differences of its forces. Its basis is def2-SVP on H to F, and def2-TZVP on heavier atoms without the main groups' f functions, with diffuse functions on N, chalcogens and halogens. Every structure, vibration and energy here is from DFT or beyond. ", "energies": "Final energies are single points by PySCF, in the def2-TZVPD basis with density fitting, in SMD's continuum of water at 25 °C, with SMD18's radii for Br and I and at least 2 Å for each metal. Elements past Kr have def2's scalar-relativistic core potentials, and there is no other relativity, no spin–orbit coupling and no counterpoise correction. The second continuum is C-PCM, with 1.2 times the van der Waals radii (1.32 Å for H, and at least 2.4 Å for metals) and no surface tensions. The values in a vacuum are on the same structures. There most ions with two or more negative charges don't bind their last electrons, which only the basis holds in. CCSD(T) is a composite estimate of its basis limit in a vacuum, with ωB97M-V's solvation energy added: Hartree–Fock in quadruple zeta, MP2's correlation extrapolated from triple and quadruple zeta (both by PySCF), and Psi4's DLPNO-CCSD(T) less its local MP2 in triple zeta, with its normal cut-offs, but for a tight one on pairs and looser ones on triples. The bases are jun-cc-pV(n+d)Z for H, B to F and Al to Cl, cc-pwCVnZ for the d block, and aug-cc-pwCVnZ less its highest diffuse shell for the heavier p block, with core potentials from Cu on. The d block's outer cores and the heavier p block's d shells are correlated, and other cores are frozen. On 14 small reactions of ours, the local approximation was 0.014 eV (0.6% of their mean size) from canonical CCSD(T) on average, and at most 0.04 eV (3%), and bound every complex a little too weakly.", "charges_and_bond_orders": "Charges, Wiberg's bond orders (both in intrinsic atomic orbitals) and frontier levels are ωB97M-V's in SMD. Atoms are numbered by their lines in that point's own structure, and angles are in degrees.", "free_energies": "A free energy adds to each method's energy the zero-point and thermal terms of a rigid rotor and harmonic oscillator, with Grimme's free-rotor entropy for soft modes, at 1 mol/L. Each state is the lowest arrangement that was found for it, with no symmetry number or entropy of conformers, so values are for one bond. Changes of conformer and of hydrogen bonds, the moves of protons away from an intermediate's centre or within the reactants' and products' complexes, and a metal's uptake of water are all taken to be fast.", "barriers_and_rates": "The barrier is the largest rise in free energy along the path, from the separate reactants, their complex, or any intermediate that is reached before that rise's top. B3LYP-D4, with estimated thermal terms, judges which minima off the path are so reached. But where such a minimum seemed deep enough to raise the barrier, and its way in lay within about 30 kJ/mol of that top, ωB97M-V at 25 °C settles it for all methods. Every method's barrier is along the path that is lowest by ωB97M-V, which needn't be its own lowest. Rates are Eyring's, with no tunnelling or recrossing. The continuum is that of pure water at 25 °C at every temperature, which is a rough stand-in for a hot or concentrated bath, and its own entropy is counted in the energy. Bringing molecules together costs a gas's entropy here, so a barrier from the separate reactants probably grows too fast with temperature, by roughly 15 kJ/mol in 100 K, and these rates give no reliable activation energy."}, "known_errors": "These calculations missed their check against measurements, in every method. On 31 measured rates of molecules in water, ωB97M-V's barriers are 13 kJ/mol (17%) off on average, which is over a hundredfold in rate. It orders 49 of 53 clearly different pairs of molecules' rates rightly, but its differences are about as far off as the measured ones are large. Against 19 etch rates of Si, Ge and their compounds, each taken as one site's barrier, it's 27 kJ/mol (30%) off, and orders only 16 of 21 clear pairs rightly, so it doesn't predict selectivities. Its 22 activation energies are 30 kJ/mol (51%) too low on average. No molecule tested an oxidation, fluoride's attack on Si, or any bond of Si or Ge but Si–O, and nothing tested HfO₂, ZrO₂, a low-k film or any III–V compound but AlN. For bonds of Ge, ωB97M-V rightly makes SiGe slower than Si in TMAH, but with a barrier 40 kJ/mol (46%) too high. That of Ge in H₂O₂ is 57 (83%) too high, which wrongly makes it slower than Si there, though it really etches far faster. Water's own path also runs in such a bath, so a barrier above water's doesn't mean that this etchant slows the step. In our own tests, three new searches in place of the one, with an earlier and less thorough way of following them up, moved 102 barriers by 4 kJ/mol (6%) on average, 13 of them by over 10, and by at most 26. Converging and vibrating the structures again in a triple-zeta basis on every atom moved 21 smaller cases' barriers by 1.2 kJ/mol (1.4%) on average, and by at most 4. The forces leave out the grid's response. Adding it, on a finer grid, moved 34 structures' free energies by 0.3 kJ/mol on average (0.4% of a typical barrier), and by at most 3.", "separate_reactants": {"about": "The zero of every level is the cluster alone at 1 mol/L, and the etchant together with its waters at 1 mol/L, each in the continuum.", "cluster": {"centre": "Ge3", "centre's_charge": 1.32, "centre's_neighbours": [{"atoms": "Ge3–Si4", "group": "SiH₃, which leaves", "length_ang": 2.385, "bond_order": 0.91, "charge": 0.48}, {"atoms": "Ge3–O2", "group": "O(Si)", "length_ang": 1.792, "bond_order": 0.72, "charge": -0.98, "hydrogen_bonds_accepted": 0, "angle_from_the_leaving_atom": 114}, {"atoms": "Ge3–O5", "group": "O(Si)", "length_ang": 1.792, "bond_order": 0.73, "charge": -0.98, "hydrogen_bonds_accepted": 0, "angle_from_the_leaving_atom": 114}, {"atoms": "Ge3–O7", "group": "O(Si)", "length_ang": 1.791, "bond_order": 0.72, "charge": -0.98, "hydrogen_bonds_accepted": 0, "angle_from_the_leaving_atom": 114}], "highest_filled_eV": -10.519, "lowest_empty_eV": 0.756}, "etchant_with_its_waters": {"molecules": "OH⁻ + 3 H₂O", "highest_filled_eV": -9.85}}, "mechanism": "associative: the centre takes a new group, and the bond breaks afterwards", "lowest_path_found": [{"point": "the reactants' complex", "molecules": "GeSi₄H₁₂O₃ + OH⁻ + 3 H₂O", "free_energy_at_25_C_kJ_per_mol": {"ωB97M-V": 37.0, "PBE0-D3(BJ)": 39.2, "r²SCAN-D4": 35.1, "LC-ωPBE-D3(BJ)": 41.6, "ωB97M-V in C-PCM": 44.7}, "energy_without_thermal_terms_by_ωB97M-V_kJ_per_mol": -34.7, "centre": "Ge3", "centre's_charge": 1.3, "centre's_neighbours": [{"atoms": "Ge3–Si8", "group": "SiH₃, which leaves", "length_ang": 2.392, "bond_order": 0.9, "charge": 0.47}, {"atoms": "Ge3–O2", "group": "O(Si)", "length_ang": 1.806, "bond_order": 0.7, "charge": -0.95, "hydrogen_bonds_accepted": 2, "angle_from_the_leaving_atom": 116}, {"atoms": "Ge3–O4", "group": "O(Si)", "length_ang": 1.788, "bond_order": 0.73, "charge": -0.97, "hydrogen_bonds_accepted": 0, "angle_from_the_leaving_atom": 116}, {"atoms": "Ge3–O6", "group": "O(Si)", "length_ang": 1.789, "bond_order": 0.74, "charge": -0.95, "hydrogen_bonds_accepted": 1, "angle_from_the_leaving_atom": 114}]}, {"point": "saddle 1", "what": "Between the two ends of its descents, Ge3–O10 forms and H27 moves from O10 to O12.", "unstable_mode_per_cm": "143i", "that_mode_mostly_changes": ["O12–H27", "O10–H27", "Ge3–O10"], "free_energy_at_25_C_kJ_per_mol": {"ωB97M-V": 33.5, "PBE0-D3(BJ)": 39.1, "r²SCAN-D4": 28.5, "LC-ωPBE-D3(BJ)": 40.8, "ωB97M-V in C-PCM": 31.4}, "energy_without_thermal_terms_by_ωB97M-V_kJ_per_mol": -34.6, "note": "By ωB97M-V, with the thermal terms, it lies under a neighbouring minimum, and so is no barrier from that side.", "centre": "Ge3", "centre's_charge": 1.29, "centre's_neighbours": [{"atoms": "Ge3–Si8", "group": "SiH₃, which leaves", "length_ang": 2.378, "bond_order": 0.91, "charge": 0.46}, {"atoms": "Ge3–O2", "group": "O(Si)", "length_ang": 1.796, "bond_order": 0.71, "charge": -0.96, "hydrogen_bonds_accepted": 0, "angle_from_the_leaving_atom": 123}, {"atoms": "Ge3–O4", "group": "O(Si)", "length_ang": 1.834, "bond_order": 0.65, "charge": -1.0, "hydrogen_bonds_accepted": 0, "angle_from_the_leaving_atom": 103}, {"atoms": "Ge3–O6", "group": "O(Si)", "length_ang": 1.804, "bond_order": 0.69, "charge": -0.96, "hydrogen_bonds_accepted": 1, "angle_from_the_leaving_atom": 123}, {"atoms": "Ge3–O10", "group": "OH₂", "length_ang": 2.467, "bond_order": 0.17, "charge": -0.82, "hydrogen_bonds_accepted": 0, "angle_from_the_leaving_atom": 77}], "other_changing_bonds": [{"atoms": "O10–H27", "length_ang": 1.105, "bond_order": 0.54}, {"atoms": "O12–H27", "length_ang": 1.354, "bond_order": 0.32}]}, {"point": "intermediate 1", "what": "an adduct", "molecules": "GeSi₄H₁₃O₄⁻ + 3 H₂O", "free_energy_at_25_C_kJ_per_mol": {"ωB97M-V": -14.0, "PBE0-D3(BJ)": -4.1, "r²SCAN-D4": -16.1, "LC-ωPBE-D3(BJ)": -3.1, "ωB97M-V in C-PCM": -16.5}, "energy_without_thermal_terms_by_ωB97M-V_kJ_per_mol": -99.6, "centre": "Ge3", "centre's_charge": 1.29, "centre's_neighbours": [{"atoms": "Ge3–Si8", "group": "SiH₃, which leaves", "length_ang": 2.39, "bond_order": 0.9, "charge": 0.39}, {"atoms": "Ge3–O2", "group": "O(Si)", "length_ang": 1.95, "bond_order": 0.49, "charge": -1.01, "hydrogen_bonds_accepted": 1, "angle_from_the_leaving_atom": 95}, {"atoms": "Ge3–O4", "group": "O(Si)", "length_ang": 1.823, "bond_order": 0.66, "charge": -0.97, "hydrogen_bonds_accepted": 0, "angle_from_the_leaving_atom": 118}, {"atoms": "Ge3–O6", "group": "O(Si)", "length_ang": 1.978, "bond_order": 0.46, "charge": -1.01, "hydrogen_bonds_accepted": 1, "angle_from_the_leaving_atom": 89}, {"atoms": "Ge3–O9", "group": "OH", "length_ang": 1.834, "bond_order": 0.69, "charge": -0.83, "hydrogen_bonds_accepted": 1, "angle_from_the_leaving_atom": 130}]}, {"point": "saddle 2", "what": "Between the two ends of its descents, Ge3–Si8 breaks.", "unstable_mode_per_cm": "109i", "that_mode_mostly_changes": ["Ge3–Si8"], "free_energy_at_25_C_kJ_per_mol": {"ωB97M-V": 92.7, "PBE0-D3(BJ)": 94.9, "r²SCAN-D4": 93.4, "LC-ωPBE-D3(BJ)": 106.9, "ωB97M-V in C-PCM": 84.0}, "energy_without_thermal_terms_by_ωB97M-V_kJ_per_mol": 24.7, "centre": "Ge3", "centre's_charge": 1.74, "centre's_neighbours": [{"atoms": "Ge3–Si8", "group": "SiH₃, which leaves", "length_ang": 3.478, "bond_order": 0.13, "charge": -0.26}, {"atoms": "Ge3–O2", "group": "O(Si)", "length_ang": 1.785, "bond_order": 0.7, "charge": -0.96, "hydrogen_bonds_accepted": 1, "angle_from_the_leaving_atom": 172}, {"atoms": "Ge3–O4", "group": "O(Si)", "length_ang": 1.759, "bond_order": 0.75, "charge": -0.96, "hydrogen_bonds_accepted": 0, "angle_from_the_leaving_atom": 82}, {"atoms": "Ge3–O6", "group": "O(Si)", "length_ang": 1.764, "bond_order": 0.74, "charge": -0.96, "hydrogen_bonds_accepted": 0, "angle_from_the_leaving_atom": 83}, {"atoms": "Ge3–O10", "group": "OH", "length_ang": 1.781, "bond_order": 0.76, "charge": -0.83, "hydrogen_bonds_accepted": 1, "angle_from_the_leaving_atom": 70}]}, {"point": "intermediate 2", "what": "an intermediate with the bond broken and a new group on the centre", "molecules": "GeSi₃H₁₀O₄ + SiH₃⁻ + 3 H₂O", "free_energy_at_25_C_kJ_per_mol": {"ωB97M-V": 89.2, "PBE0-D3(BJ)": 90.1, "r²SCAN-D4": 86.7, "LC-ωPBE-D3(BJ)": 102.9, "ωB97M-V in C-PCM": 84.2}, "energy_without_thermal_terms_by_ωB97M-V_kJ_per_mol": 23.0, "centre": "Ge3", "centre's_charge": 1.77, "centre's_neighbours": [{"atoms": "Ge3–Si8", "group": "SiH₃, which leaves", "length_ang": 3.945, "bond_order": 0, "charge": -0.24}, {"atoms": "Ge3–O2", "group": "O(Si)", "length_ang": 1.765, "bond_order": 0.75, "charge": -0.95, "hydrogen_bonds_accepted": 1, "angle_from_the_leaving_atom": 161}, {"atoms": "Ge3–O4", "group": "O(Si)", "length_ang": 1.77, "bond_order": 0.72, "charge": -0.96, "hydrogen_bonds_accepted": 1, "angle_from_the_leaving_atom": 86}, {"atoms": "Ge3–O6", "group": "O(Si)", "length_ang": 1.761, "bond_order": 0.74, "charge": -0.97, "hydrogen_bonds_accepted": 0, "angle_from_the_leaving_atom": 82}, {"atoms": "Ge3–O10", "group": "OH", "length_ang": 1.758, "bond_order": 0.81, "charge": -0.85, "hydrogen_bonds_accepted": 1, "angle_from_the_leaving_atom": 53}]}, {"point": "saddle 3", "what": "Between the two ends of its descents, H26 moves from O10 to Si8.", "unstable_mode_per_cm": "720i", "that_mode_mostly_changes": ["Si8–H26", "O10–H26"], "free_energy_at_25_C_kJ_per_mol": {"ωB97M-V": 89.3, "PBE0-D3(BJ)": 86.9, "r²SCAN-D4": 79.3, "LC-ωPBE-D3(BJ)": 101.5, "ωB97M-V in C-PCM": 85.1}, "energy_without_thermal_terms_by_ωB97M-V_kJ_per_mol": 30.4, "centre": "Ge3", "centre's_charge": 1.75, "centre's_neighbours": [{"atoms": "Ge3–Si8", "group": "SiH₃, which leaves", "length_ang": 3.963, "bond_order": 0, "charge": -0.1}, {"atoms": "Ge3–O2", "group": "O(Si)", "length_ang": 1.783, "bond_order": 0.7, "charge": -0.96, "hydrogen_bonds_accepted": 1, "angle_from_the_leaving_atom": 79}, {"atoms": "Ge3–O4", "group": "O(Si)", "length_ang": 1.772, "bond_order": 0.73, "charge": -0.96, "hydrogen_bonds_accepted": 1, "angle_from_the_leaving_atom": 158}, {"atoms": "Ge3–O6", "group": "O(Si)", "length_ang": 1.77, "bond_order": 0.72, "charge": -0.97, "hydrogen_bonds_accepted": 0, "angle_from_the_leaving_atom": 93}, {"atoms": "Ge3–O10", "group": "OH", "length_ang": 1.737, "bond_order": 0.89, "charge": -0.89, "hydrogen_bonds_accepted": 1, "angle_from_the_leaving_atom": 48}], "other_changing_bonds": [{"atoms": "Si8–H26", "length_ang": 1.936, "bond_order": 0.44}, {"atoms": "O10–H26", "length_ang": 1.151, "bond_order": 0.47}]}, {"point": "the products' complex", "molecules": "GeSi₃H₁₁O₅⁻ + SiH₄ + 2 H₂O", "free_energy_at_25_C_kJ_per_mol": {"ωB97M-V": -54.2, "PBE0-D3(BJ)": -28.7, "r²SCAN-D4": -51.5, "LC-ωPBE-D3(BJ)": -39.1, "ωB97M-V in C-PCM": -60.2}, "energy_without_thermal_terms_by_ωB97M-V_kJ_per_mol": -124.2, "centre": "Ge3", "centre's_charge": 1.71, "centre's_neighbours": [{"atoms": "Ge3–Si8", "group": "SiH₄, which leaves", "length_ang": 4.514, "bond_order": 0, "charge": 0.56}, {"atoms": "Ge3–O2", "group": "O(Si)", "length_ang": 1.891, "bond_order": 0.54, "charge": -0.99, "hydrogen_bonds_accepted": 1}, {"atoms": "Ge3–O4", "group": "O(Si)", "length_ang": 1.885, "bond_order": 0.55, "charge": -1.01, "hydrogen_bonds_accepted": 0}, {"atoms": "Ge3–O6", "group": "O(Si)", "length_ang": 1.813, "bond_order": 0.65, "charge": -0.98, "hydrogen_bonds_accepted": 0}, {"atoms": "Ge3–O9", "group": "OH", "length_ang": 1.809, "bond_order": 0.71, "charge": -0.87, "hydrogen_bonds_accepted": 0}, {"atoms": "Ge3–O10", "group": "OH", "length_ang": 1.82, "bond_order": 0.68, "charge": -0.84, "hydrogen_bonds_accepted": 1}], "imaginary_modes_counted_as_real_per_cm": ["7i"]}], "barrier": {"at_25_C_kJ_per_mol": {"ωB97M-V": 106.7, "PBE0-D3(BJ)": 99.0, "r²SCAN-D4": 109.6, "LC-ωPBE-D3(BJ)": 110.0, "ωB97M-V in C-PCM": 101.6}, "range_over_the_methods_kJ_per_mol": 11.0, "that_range_as_percent_of_ωB97M-V's_barrier": 10, "by_ωB97M-V_it_runs": "from intermediate 1 to saddle 2", "its_parts_by_ωB97M-V_kJ_per_mol": {"energy_in_a_vacuum": 128.8, "the_continuum": -4.5, "zero_point_energy": -11.2, "thermal_enthalpy": 2.6, "minus_T_times_entropy": -9.2}, "the_same_rise_by_the_structures'_B3LYP-D4_kJ_per_mol": 118.1}, "rates": [{"celsius": 25, "barrier_by_ωB97M-V_kJ_per_mol": 106.7, "log10_of_the_rate_per_second_with_1_mol_per_L_of_etchant": {"ωB97M-V": -5.9, "PBE0-D3(BJ)": -4.6, "r²SCAN-D4": -6.4, "LC-ωPBE-D3(BJ)": -6.5, "ωB97M-V in C-PCM": -5.0}, "log10_of_the_dilute_rate_constant_from_the_separate_reactants_by_ωB97M-V_L_per_mol_s": -3.4}, {"celsius": 80, "barrier_by_ωB97M-V_kJ_per_mol": 105.5, "log10_of_the_rate_per_second_with_1_mol_per_L_of_etchant": {"ωB97M-V": -2.7, "PBE0-D3(BJ)": -2.7, "r²SCAN-D4": -3.2, "LC-ωPBE-D3(BJ)": -4.4, "ωB97M-V in C-PCM": -2.1}}], "net_reaction": {"about": "That bond's reaction with the neutral reagent, between separate molecules in the continuum with no explicit water, each at 1 mol/L but for water, which is pure. Against eight measured equilibria, ωB97M-V's net reactions are 28 kJ/mol (109%) too favourable for the four in which HF replaces a borate's OH, and 6 (47%) off on average for the rest.", "smiles": "O + [SiH3][O][Ge]([SiH3])([O][SiH3])[O][SiH3] >> [OH][Ge]([O][SiH3])([O][SiH3])[O][SiH3] + [SiH4]", "free_energy_at_25_C_kJ_per_mol": {"ωB97M-V": -22.0, "PBE0-D3(BJ)": -9.8, "r²SCAN-D4": -21.6, "LC-ωPBE-D3(BJ)": -16.3, "CCSD(T)": -18.7, "ωB97M-V in C-PCM": -25.8}, "energy_without_thermal_terms_by_ωB97M-V_kJ_per_mol": -1.7}, "other_saddles_or_held_points": {"about": "These are the structures' own B3LYP-D4 energies, with no thermal terms, above the reactants' complex. None is on the paths above.", "list": [{"between": ["the products' complex", "an intermediate with the bond broken and a new group on the centre"], "is_a_saddle": true, "energy_kJ_per_mol": 98.5, "changing_bonds_ang": ["Si–H 2.00", "O–H 1.12"]}, {"between": ["intermediate 1", "an intermediate with the bond broken and a new group on the centre"], "is_a_saddle": true, "energy_kJ_per_mol": 109.2, "changing_bonds_ang": ["Ge–Si 3.43", "Ge–O 2.11"]}]}, "starts_in_the_search": 6878, "series": ["Ge–SiH₃, with SiH₃ or OSiH₃ on the centre, in which what changes is the number of OSiH₃ groups on the centre", "Ge(OSiH₃)₃–SiH₃ with each etchant"], "structures_ang": {"the separate cluster": ["Si 1.495 2.131 0.821", "O 0.107 1.629 0.078", "Ge -0.365 0.129 -0.781", "Si -1.380 0.503 -2.906", "O 1.141 -0.840 -0.841", "Si 1.688 -2.149 0.005", "O -1.405 -0.743 0.388", "Si -1.867 -0.461 1.949", "H 1.177 3.388 1.539", "H 1.975 1.112 1.787", "H 2.562 2.386 -0.178", "H -0.365 1.160 -3.760", "H -1.772 -0.821 -3.437", "H -2.553 1.374 -2.676", "H 0.929 -3.369 -0.365", "H 3.117 -2.330 -0.344", "H 1.557 -1.927 1.466", "H -2.783 0.704 2.022", "H -0.687 -0.199 2.810", "H -2.570 -1.675 2.423"], "the reactants' complex": ["Si 1.478 2.285 -1.124", "O 0.863 1.037 -0.215", "Ge -0.772 0.273 -0.263", "O -1.461 1.012 -1.738", "Si -2.713 1.972 -2.210", "O -0.448 -1.416 -0.754", "Si 0.125 -2.068 -2.166", "Si -2.068 0.479 1.737", "O 1.309 0.932 2.708", "O 1.666 -1.673 2.697", "O -0.236 -3.111 1.597", "O 2.799 -1.157 0.369", "H 1.665 1.865 -2.533", "H 2.787 2.634 -0.526", "H 0.572 3.458 -1.078", "H -3.580 1.222 -3.150", "H -2.172 3.173 -2.889", "H -3.510 2.388 -1.027", "H 1.154 -1.184 -2.765", "H -0.986 -2.245 -3.133", "H 0.712 -3.386 -1.837", "H -1.560 -0.491 2.726", "H -1.931 1.882 2.182", "H -3.459 0.174 1.332", "H 1.286 1.106 1.752", "H 2.255 -2.059 3.360", "H 1.459 -0.067 2.764", "H -0.377 -2.606 0.776", "H 0.502 -2.602 2.065", "H 2.226 -0.431 0.071", "H 2.414 -1.396 1.272"], "saddle 1": ["Si 1.392 3.050 -1.033", "O 0.190 2.313 -0.191", "Ge -0.037 0.752 0.667", "O -1.031 1.402 2.064", "Si -2.040 2.690 2.161", "O -1.389 -0.112 -0.157", "Si -1.770 -0.356 -1.744", "Si 1.742 -0.389 1.755", "O -1.623 -2.453 1.480", "O 1.308 -0.128 -1.205", "O 0.143 -3.971 0.018", "O 1.543 -2.541 -1.612", "H 1.423 2.593 -2.446", "H 2.719 2.795 -0.419", "H 1.116 4.508 -1.011", "H -2.879 2.529 3.376", "H -2.933 2.783 0.975", "H -1.290 3.969 2.277", "H -1.236 -1.644 -2.242", "H -3.252 -0.400 -1.822", "H -1.279 0.750 -2.601", "H 1.460 -0.397 3.211", "H 1.842 -1.767 1.237", "H 2.980 0.378 1.485", "H -0.324 -4.616 -0.533", "H 1.294 0.290 -2.077", "H 1.424 -1.211 -1.389", "H -1.682 -1.625 0.966", "H -0.993 -3.006 0.956", "H 0.705 -3.413 -0.636", "H 2.478 -2.770 -1.511"], "intermediate 1": ["Si 1.950 1.743 1.874", "O 0.535 1.442 1.111", "Ge 0.123 0.103 -0.245", "O 1.240 0.870 -1.464", "Si 1.402 2.436 -1.918", "O -0.199 -1.393 -1.498", "Si 0.070 -1.429 -3.104", "Si -2.203 0.641 -0.351", "O 1.011 -1.115 0.801", "O -0.900 -2.002 2.529", "O -1.541 -3.302 -0.030", "O -1.382 0.759 3.059", "H 3.132 1.342 1.067", "H 2.030 1.030 3.179", "H 2.063 3.201 2.155", "H 2.320 3.185 -1.021", "H 1.964 2.460 -3.291", "H 0.086 3.130 -1.919", "H -0.617 -2.623 -3.673", "H -0.468 -0.230 -3.805", "H 1.513 -1.544 -3.453", "H -2.994 -0.438 0.288", "H -2.560 0.711 -1.791", "H -2.520 1.940 0.289", "H 1.109 -1.927 0.278", "H -0.107 -1.710 2.013", "H -0.555 -2.553 3.247", "H -1.420 -2.952 0.873", "H -1.065 -2.652 -0.602", "H -1.291 -0.215 2.994", "H -0.727 1.092 2.406"], "saddle 2": ["Si 2.102 1.435 -2.537", "O 1.393 0.385 -1.470", "Ge 0.320 0.664 -0.071", "O 0.951 -0.480 1.105", "Si 0.344 -1.669 2.084", "O 0.706 2.332 0.356", "Si -0.116 3.711 0.758", "Si -2.113 1.079 2.379", "O -1.694 -2.112 -1.958", "O -1.293 0.347 -0.758", "O 2.527 -2.246 -1.381", "O 0.259 -3.849 -1.168", "H 3.232 2.151 -1.898", "H 2.605 0.620 -3.666", "H 1.113 2.425 -3.028", "H -0.884 -2.264 1.509", "H 0.056 -1.138 3.435", "H 1.399 -2.706 2.181", "H -0.368 3.778 2.216", "H -1.399 3.805 0.024", "H 0.765 4.836 0.363", "H -3.113 2.219 2.494", "H -2.948 -0.022 3.018", "H -1.247 1.423 3.577", "H 1.744 -2.833 -1.278", "H -1.888 0.494 0.026", "H -1.580 -1.237 -1.517", "H -2.591 -2.395 -1.723", "H 2.150 -1.345 -1.389", "H 0.052 -4.166 -0.276", "H -0.485 -3.240 -1.405"], "intermediate 2": ["Si 2.409 1.517 -2.250", "O 1.388 0.375 -1.602", "Ge 0.189 0.432 -0.308", "O 0.909 -0.408 1.075", "Si 0.638 -0.423 2.716", "O 0.002 2.125 0.139", "Si -1.198 3.234 0.403", "Si -3.223 0.081 1.641", "O 2.732 -2.469 0.136", "O -1.286 -0.332 -0.881", "O 1.604 -2.370 -2.445", "O -1.013 -2.963 -1.706", "H 3.265 2.100 -1.189", "H 3.238 0.807 -3.248", "H 1.626 2.593 -2.902", "H -0.417 -1.404 3.052", "H 0.246 0.925 3.184", "H 1.919 -0.831 3.339", "H -1.699 3.133 1.793", "H -2.317 3.036 -0.546", "H -0.588 4.568 0.190", "H -3.970 -1.143 2.153", "H -2.690 0.582 2.973", "H -4.408 1.027 1.509", "H 0.690 -2.670 -2.231", "H -1.983 -0.244 -0.106", "H 2.407 -2.546 -0.788", "H 2.173 -1.760 0.506", "H 1.557 -1.402 -2.320", "H -1.030 -3.522 -0.915", "H -1.170 -2.048 -1.371"], "saddle 3": ["Si 2.318 0.248 1.557", "O 1.000 -0.339 0.729", "Ge 0.120 0.315 -0.678", "O 1.001 -0.216 -2.121", "Si 1.871 0.591 -3.283", "O 0.353 2.068 -0.619", "Si -0.387 3.405 0.011", "Si -2.731 0.393 2.074", "O 0.773 -3.112 -2.114", "O -1.533 -0.217 -0.701", "O -1.525 -3.014 -0.508", "O -0.327 -2.500 1.994", "H 1.937 1.445 2.344", "H 2.764 -0.834 2.461", "H 3.397 0.606 0.606", "H 1.012 1.577 -3.979", "H 2.344 -0.437 -4.237", "H 3.027 1.289 -2.671", "H -0.103 3.512 1.462", "H -1.853 3.338 -0.198", "H 0.172 4.580 -0.696", "H -2.185 1.598 2.814", "H -4.212 0.565 2.338", "H -2.413 -0.691 3.094", "H -1.650 -2.053 -0.677", "H -2.036 0.026 0.305", "H -0.036 -3.156 -1.553", "H 0.938 -2.154 -2.196", "H -1.150 -3.014 0.401", "H 0.157 -1.764 1.563", "H -1.042 -2.054 2.479"], "the products' complex": ["Si 2.619 -2.437 0.328", "O 1.177 -1.692 0.525", "Ge 0.374 -0.352 -0.541", "O -0.422 1.007 -1.577", "Si -1.853 1.149 -2.339", "O 1.616 -0.643 -1.828", "Si 1.849 0.155 -3.247", "Si -2.778 2.003 1.671", "O -1.185 -1.269 -0.545", "O 0.793 0.877 0.736", "O 0.165 0.634 3.378", "O -0.249 -2.108 2.848", "H 3.751 -1.480 0.211", "H 2.853 -3.270 1.538", "H 2.649 -3.341 -0.852", "H -1.831 2.402 -3.142", "H -2.131 0.020 -3.267", "H -2.998 1.244 -1.391", "H 2.154 1.595 -3.050", "H 3.027 -0.483 -3.889", "H 0.697 0.029 -4.175", "H -2.592 0.541 1.535", "H -2.772 2.375 3.108", "H -1.684 2.720 0.974", "H 0.980 0.784 3.879", "H 0.448 1.736 0.448", "H 0.251 -2.049 2.001", "H 0.426 0.735 2.428", "H -1.075 -2.088 -0.037", "H -4.080 2.398 1.079", "H -0.180 -1.192 3.191"]}, "run_times": ["search by a learned potential (OrbMol-v2) plus a model of solvation (31 atoms): 726 s on 32 vCPUs (AMD EPYC).", "convergence of saddles, with the descents to their ends, by B3LYP-D4 in C-PCM water, in PySCF, 6 runs (31 atoms): 1,021 to 1,849 s each on 16 vCPUs (AMD EPYC, Intel Xeon).", "relaxation of the lowest candidates by B3LYP-D4 in C-PCM water, in PySCF, 4 runs (31 atoms): 555 to 788 s each on 16 vCPUs (AMD EPYC).", "vibrations by B3LYP-D4 in C-PCM water, in PySCF, 7 runs (31 atoms): 964 to 1,358 s each on 32 vCPUs (AMD EPYC, Intel Xeon).", "def2-TZVPD single points in PySCF, in four functionals in SMD water, and in ωB97M-V also in C-PCM and a vacuum, 9 runs (31 atoms): 780 to 1,421 s each on 8 vCPUs (AMD EPYC, Intel Xeon).", "search by a learned potential (OrbMol-v2) plus a model of solvation, 3 runs (11 to 20 atoms): 134 to 298 s each on 16 vCPUs (AMD EPYC, Intel Xeon).", "relaxation of the lowest candidates by B3LYP-D4 in C-PCM water, in PySCF, 2 runs (18 to 20 atoms): 308 to 401 s each on 8 vCPUs (AMD EPYC).", "vibrations by B3LYP-D4 in C-PCM water, in PySCF, 2 runs (18 to 20 atoms): 268 to 484 s each on 16 vCPUs (AMD EPYC, Intel Xeon).", "relaxation of the lowest candidates by B3LYP-D4 in C-PCM water, in PySCF, 3 runs (3 to 11 atoms): 15 to 108 s each on 4 vCPUs (AMD EPYC).", "vibrations by B3LYP-D4 in C-PCM water, in PySCF, 3 runs (3 to 11 atoms): 7 to 101 s each on 4 vCPUs (AMD EPYC).", "search by a learned potential (OrbMol-v2) plus a model of solvation, 2 runs (3 to 5 atoms): 10 to 16 s each on 4 vCPUs (AMD EPYC).", "def2-TZVPD single points in PySCF, in four functionals in SMD water, and in ωB97M-V also in C-PCM and a vacuum, 5 runs (3 to 20 atoms): 18 to 504 s each on 4 vCPUs (AMD EPYC)."]}